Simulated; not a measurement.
{"formula": "Ti3Se3S", "space_group": "P6_3/m", "property": "Bader charges", "method": {"name": "r²SCAN, with Bader's analysis of the density", "program": "our DFT code", "known_error": "In our tests on over 100 crystals, our DFT code's and VASP's mean charges of an element differed by 0.01 e in the median, and by about 0.3 e at most, in perchlorates, where our DFT code's match a calculation with all the electrons."}, "notes": ["A Bader charge is not an oxidation state: in a salt it's usually smaller, and in an alloy it also counts how the atoms share the space.", "Our own script averages the atoms' charges, and gives any maximum of the density on a bond between two like atoms of a non-metal or metalloid to those atoms.", "Electrons between the atoms, as in an electride, count as an atom's unless the density has a maximum there."], "values": {"mean_charges_e": {"Ti": 1.53, "Se": -1.06, "S": -1.41}, "mean_basin_volumes_Å3": {"Ti": 10.0, "Se": 28.9, "S": 20.5}}, "structure": {"cell": {"a": 9.787, "c": 3.49}, "sites": [["Ti", "6h", 0.4954, 0.1389, 0.25], ["Se", "6h", 0.3499, 0.3036, 0.25], ["S", "2c", "1/3", "2/3", 0.25]], "relaxed_in": "r²SCAN", "starting_structure": "a calculated one, made by putting other elements into a structure from the Materials Project or the Crystallography Open Database and relaxing it with the learned potential PET-OMat"}, "ground_state": {"method": "r²SCAN", "program": "our DFT code", "energy_above_hull_meV_per_atom": 0, "magnetic_order": "none"}, "notes_on_the_results": {"notes": ["The basins leave out 5% of the cell, where the density is under 0.001 electrons per bohr³."]}, "run_times": {"this_property": ["Our DFT code, r²SCAN single point with Bader charges (14 atoms, 350 k-points): 13 s on 16 vCPUs (AMD EPYC)."]}}